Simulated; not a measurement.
{"formula": "AsIF3", "space_group": "Pc", "property": "band gap", "method": {"name": "HSE06, without phonons or spin–orbit coupling, but for the values that name the coupling", "program": "dft", "known_error": "In our tests HSE06 closed several narrow gaps, of up to 0.3 eV, and an optical one of 0.75 eV. A zero can also be false where the real crystal has a lower symmetry."}, "notes": ["The calculation keeps the crystal's symmetry, so it could miss a gap that needs orbitals or charges to order, or atoms to pair."], "caution": "The crystal's structure or ground state is in some doubt; see the notes after the results.", "structure": {"cell": {"a": 4.672, "b": 10.008, "c": 5.803, "beta": 128.65}, "sites": [["As", "2a", 0, 0.161, 0], ["I", "2a", 0.0054, 0.5242, -0.0177], ["F", "2a", 0.3483, 0.1911, -0.0241], ["F", "2a", 0.6498, 0.1924, 0.6265], ["F", "2a", 0.9978, -0.0099, 0.95]], "relaxed_in": "r²SCAN+rVV10", "starting_structure": "a calculated one from the Alexandria database"}, "values": {"band_gap_eV": 0.0, "band_gap_with_spin_orbit_eV": 0.0}, "ground_state": {"method": "r²SCAN+rVV10", "program": "dft", "energy_above_hull_meV_per_atom": 45, "band_gap_eV": 0.0, "band_gap_with_spin_orbit_eV": 0.0, "magnetic_order": "none"}, "notes_on_the_results": {"notes": ["When HSE06 is made self-consistent with spin–orbit coupling, there is still no gap.", "The remaining notes are on the crystal's structure and ground state.", "The crystal's relaxation moved far from the starting structure.", "The crystal's structure is within 0.1 Å of space group Aem2.", "In our runs, under 1% of the halogen-rich crystals that began from a measured structure were metals without moments. So the real crystal may distort, split its valences or take moments, and have a gap, though HSE06 seldom opened one in such a metal's own structure."]}, "run_times": {"this_property": ["HSE06 single point with band energies (10 atoms, 72 k-points, bands at 8 k-points): 43 s on 16 vCPUs (Intel Xeon).", "r²SCAN+SOC single point with band energies (10 atoms, 144 k-points, with a search for the band edges over many further k-points): 29 s on 16 vCPUs (Intel Xeon).", "HSE06+SOC single point with band energies (10 atoms, 72 k-points, bands at 2 k-points): 3.7 min on 32 vCPUs (Intel Xeon).", "r²SCAN single point (10 atoms, 48 k-points): 25 s on 4 vCPUs (Intel Xeon).", "r²SCAN single point (10 atoms, 480 k-points): 22 s on 16 vCPUs (Intel Xeon).", "r²SCAN single point with band energies (10 atoms, 210 k-points, bands at 324 k-points): 25 s on 16 vCPUs (Intel Xeon).", "Together these used 2.5 vCPU-hours."]}}